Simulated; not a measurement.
{"formula": "Ca2IBr3", "space_group": "P-3m1", "property": "orbital make-up of the electronic states", "method": {"name": "r²SCAN+rVV10, with Löwdin's projections of the states", "program": "our DFT code", "known_error": "In our tests on 61 crystals, our DFT code and VASP agreed within 0.05 eV on a centre and 1 point on a share nine times in ten, but another choice of orbitals often changes a share by 10 to 60% of itself, and typically moves a centre by 0.1 eV, or by 0.3 for an early metal's d and 0.7 for a metal's p."}, "notes": ["Our DFT code projects the states on free atoms' orbitals, made orthogonal by Löwdin's method, and our own script averages over energy, so counts and shares are approximate.", "A shell's centre is the mean energy of the middle 80% of its filled states, over all its element's atoms, and its marks are the means around their 10% and 90% points. Its count includes its share of the bonds, so a formally empty shell has one too.", "Energies are from the valence-band top, and states are counted down to −17 eV. A shell may have gaps between its marks, so its centre is a mean and needn't be a level. Weight in a distant band can pull a mark far out, and the centre too.", "The shares of the highest filled and the lowest empty state are means over any states that are degenerate with them. Those within 0.3 eV can differ, since a flatter band nearby can outweigh that state.", "The rest of the states lies in shells that aren't named, such as most elements' outer s, or in no orbital, as between the atoms. Most metals' empty p shells aren't projected on, so their neighbours' counts and shares take in part of that weight.", "The empty d shell of Ca is projected on for the shares, and not for the counts.", "The d shell of Ca is wide enough to take in part of the neighbours' states, so its weight in the filled states can be too high.", "These states are calculated without spin–orbit coupling, which would split Br 4p and I 5p.", "The remaining notes are on the crystal's structure and ground state.", "The gap of a halide in r²SCAN+rVV10 is typically 25 to 35% too narrow, by our tests.", "With spin–orbit coupling a gap in r²SCAN+rVV10 is usually too narrow, so it needn't be nearer the real one than the gap without."], "structure": {"cell": {"a": 8.55, "c": 6.557}, "sites": [["Ca", "1a", 0, 0, 0], ["Ca", "3e", 0.5, 0, 0], ["I", "2d", "1/3", "2/3", 0.2861], ["Br", "6i", 0.1668, 0.8332, 0.7667]], "relaxed_in": "r²SCAN+rVV10", "starting_structure": "a calculated one from the Alexandria database"}, "values": {"filled_shells": {"I 5p": {"electrons_per_atom": 5.7, "centre_eV": -0.76, "lower_mark_eV": -2.0, "upper_mark_eV": -0.3}, "Br 4p": {"electrons_per_atom": 5.7, "centre_eV": -1.58, "lower_mark_eV": -2.4, "upper_mark_eV": -0.8}}, "shares_within_0.3_eV_of_the_valence_band_top_percent": {"I 5p": 61, "Br 4p": 36, "Ca 3d": 2, "the rest": 1}, "shares_within_0.3_eV_of_the_conduction_band_bottom_percent": {"Ca 3d": 84, "Br 4p": 3, "I 5p": 2, "the rest": 11}, "shares_of_the_highest_filled_state_percent": {"Br 4p": 50, "I 5p": 49, "the rest": 1}, "shares_of_the_lowest_empty_state_percent": {"Ca 3d": 80, "I 5p": 3, "Br 4p": 1, "the rest": 15}}, "ground_state": {"method": "r²SCAN+rVV10", "program": "our DFT code", "energy_above_hull_meV_per_atom": 7, "magnetic_order": "none"}, "run_times": {"this_property": ["Our DFT code, r²SCAN+rVV10 single point with density of states, 2 runs (12 atoms, 4×4×4 k-mesh, 576-point k-mesh for the density of states): 13 to 29 s each on 16 vCPUs.", "Of these, the runs added for the analysis of the shells (methods run: r²SCAN+rVV10) used 7.7 vCPU-minutes.", "Of these, the runs added for the analysis of the band edges (methods run: r²SCAN+rVV10) used 3.5 vCPU-minutes.", "A calculation may also rest on runs that weren't added for it."]}}